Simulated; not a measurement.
{"formula": "Zr2CuAl3", "space_group": "P6_3/mmc", "property": "Bader charges", "method": {"name": "r²SCAN, with Bader's analysis of the density", "program": "our DFT code", "known_error": "In our tests on over 100 crystals, our DFT code's and VASP's mean charges of an element differed by 0.01 e in the median, and by about 0.3 e at most, in perchlorates, where our DFT code's match a calculation with all the electrons."}, "notes": ["A Bader charge is not an oxidation state: in a salt it's usually smaller, and in an alloy it also counts how the atoms share the space.", "Our own script averages the atoms' charges, and gives any maximum of the density on a bond between two like atoms of a non-metal or metalloid to those atoms.", "Electrons between the atoms, as in an electride, count as an atom's unless the density has a maximum there.", "The remaining notes are on the crystal's structure and ground state.", "r²SCAN can give a metal moments that are too large, or that the real one lacks, and can choose the wrong order."], "structure": {"cell": {"a": 5.319, "c": 8.274}, "sites": [["Zr", "4f", "1/3", "2/3", 0.0686], ["Cu", "2a", 0, 0, 0], ["Al", "6h", 0.8316, 0.6632, 0.25]], "relaxed_in": "r²SCAN", "starting_structure": "a calculated one from the Alexandria database"}, "values": {"mean_charges_e": {"Zr": 1.02, "Cu": -1.62, "Al": -0.14}, "mean_basin_volumes_Å3": {"Zr": 16.9, "Cu": 20.1, "Al": 15.8}}, "ground_state": {"method": "r²SCAN", "program": "our DFT code", "energy_above_hull_meV_per_atom": 0, "magnetic_order": "ferromagnetic"}, "run_times": {"this_property": ["Our DFT code, r²SCAN single point with Bader charges (12 atoms, 864 k-points, spin-polarised): 20 s on 16 vCPUs (AMD EPYC)."]}}